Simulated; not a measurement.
{"material": "amorphous SiO₂/largely crystalline HfO₂ with an oxide layer of 50% Ca and 50% Pr", "family": "dipole layers between amorphous silica and largely crystalline hafnia", "design": {"dopant": "Pr", "codopant": "Ca", "share": 50}, "added_cations_1e14_per_cm2": {"Ca": 3.63, "Pr": 3.63}, "method": "Learned potentials made this structure. NEP89 quenched the two films, and PET-MAD relaxed them, and then, with every mass set to 25 u, melted the middle of the stack at 5000 K, held it at 3200 K for 4.5 ps, cooled it to 1400 K in 9 ps and then to 100 K, and relaxed it. r²SCAN in our DFT code at 500 eV (PAW, Γ point, dipole correction) then relaxed it for up to 12 steps, towards 0.12 eV/Å. Atoms tagged 0 stayed where the potentials put them, and those tagged 2 moved as one body. The undoped stacks' and crystalline oxides' values were calculated beforehand in our DFT code, with the same PAW files. A threshold shift is the vacuum step of a blank, which is the same stack with a layer of HfO₂, less this stack's. The learned potential is poor for open 4f shells, so it melted La in place of Pr, and only the DFT relaxation tells the two apart. There Pr is trivalent, with its 4f electrons held in the core, so their levels are left out of the gap.", "check_against_measurements": "This method missed its check: for six elements, differences between mean shifts were 0.32 V off, where 0.25 was allowed and predicting no change gives 0.44. That supports a large change's direction, and not its size. The other quantities are unchecked. No measured shift was compared for Ca. No measured shift was compared for Pr.", "limits": "There is no silicon channel, gate metal or fixed charge, and the layer was put at the interface by hand. The potentials have no explicit long-range electrostatics. PET-MAD's energies favour large dipoles more than r²SCAN's do, so it probably exaggerates differences between layers. The slab's free faces can set its gap. The melt's height is fixed by an assumed volume for each oxide, which the added thickness mostly repeats.", "note": "This is one small glass. Its step scatters from glass to glass by 0.6 to 1.2 V, depending on the layer, so only the mean of many is a prediction. A state's shares are as our DFT code divides it among the atoms, and another division would give other shares.", "caution": "Some of these results are doubtful; see the notes after them.", "zero_of_the_shifts": "The blank only adds HfO₂ to HfO₂, which should shift nothing, yet its vacuum step lies 0.26 ± 0.05 V from that of the stack with no layer, for an unknown cause. So the zero of these shifts is unsure by about that much, and those from the blank were mostly more negative than the measured ones.", "threshold_shift_of_all_cells_V": {"mean": -0.807, "standard_error": 0.086, "cells": 125, "mean_from_the_stack_with_no_layer": -0.549}, "r2SCAN": {"vacuum_step_hafnia_less_silica_eV": -1.182, "slab_gap_eV": 4.079, "highest_filled_state_shares": {"O": 0.95, "Si": 0.0, "Hf": 0.05, "Ca": 0.0, "Pr": 0.0}, "lowest_empty_state_shares": {"O": 0.4, "Si": 0.0, "Hf": 0.59, "Ca": 0.0, "Pr": 0.0}, "threshold_shift_V": -0.52, "largest_force_left_eV_per_angstrom": 0.118, "dopants": {"Ca": {"effective_coordination_number": 5.37, "oxygen_bond_angstrom": 2.38, "share_of_its_oxygens_on_Si": 0.3, "share_of_its_oxygens_on_Hf": 0.7}, "Pr": {"effective_coordination_number": 5.38, "oxygen_bond_angstrom": 2.402, "share_of_its_oxygens_on_Si": 0.39, "share_of_its_oxygens_on_Hf": 0.61}}, "Si_O_Si_bridges": 43, "oxygens_on_one_Si": 10, "O_O_bonds": 0}, "structure_from_the_learned_potentials": {"cell_angstrom": [10.5, 10.5, 29.0], "elements": "O O O O O Si Si Si Si O Si Si O O O O O O O O Si Si O O Si Si O O O O Si O O Si Si O O Si O O Si Si Si Si O Si O O O O O O Si Si O O O Si O O O O O Si O O O O O Si O O Hf O Hf Hf Hf Hf O O O O O O O O O O O Hf O O O O O O O O O O O O O O Hf Hf Hf O O O O O Hf Hf Hf O O O O O Hf Hf Hf Hf Hf Hf O Hf O Hf Hf O O O O O Hf Hf O O Hf O O O Ca O Pr O O Ca O Pr O Ca Ca O O O O Pr Pr O", "tags": "011010011110010011100101011000111100001111111011100001110000000000111001221111211121211221222121121212211212212121211212122122221122111121222112111111111111111111", "positions_angstrom": [[1.5, 6.109, 8.602], [10.002, 1.845, 12.039], [0.202, 10.021, 11.404], [9.453, 1.032, 5.276], [10.463, 7.718, 12.653], [4.208, 8.184, 6.281], [9.647, 2.476, 6.07], [10.305, 4.527, 14.278], [0.509, 8.436, 11.358], [4.378, 9.495, 10.991], [8.198, 4.324, 9.458], [3.072, 6.487, 8.469], [7.533, 4.379, 7.972], [10.142, 4.4, 12.657], [8.498, 3.562, 5.657], [2.8, 2.696, 7.595], [2.3, 1.461, 9.92], [1.395, 3.562, 11.0], [3.811, 7.419, 12.55], [9.347, 2.106, 7.634], [7.524, 4.675, 6.385], [10.345, 3.343, 11.456], [7.769, 8.031, 7.714], [4.155, 3.21, 10.592], [6.704, 9.218, 7.744], [10.444, 6.637, 8.918], [6.423, 3.867, 15.044], [3.265, 4.152, 5.51], [8.193, 6.123, 6.001], [9.105, 8.671, 5.474], [2.693, 2.581, 11.044], [5.867, 3.03, 12.608], [9.016, 0.638, 9.788], [5.708, 2.842, 10.994], [9.963, 10.041, 5.787], [0.976, 9.902, 5.268], [5.645, 8.907, 6.559], [2.952, 1.328, 8.459], [5.874, 1.17, 10.818], [2.861, 1.969, 12.514], [6.286, 4.375, 13.499], [3.577, 8.028, 11.087], [9.403, 0.445, 11.34], [4.867, 7.067, 13.725], [9.191, 5.661, 9.372], [2.338, 2.895, 6.038], [8.299, 10.412, 12.364], [3.768, 6.888, 9.923], [7.475, 5.17, 12.834], [3.351, 7.867, 7.634], [0.69, 3.065, 5.906], [9.98, 10.101, 7.409], [4.397, 5.188, 6.148], [5.178, 10.445, 9.927], [6.054, 9.283, 9.228], [9.392, 5.722, 14.873], [5.934, 4.643, 5.945], [2.359, 10.478, 5.883], [3.961, 5.355, 7.717], [3.424, 9.337, 5.461], [2.252, 0.192, 7.515], [2.692, 1.472, 5.288], [4.458, 0.77, 8.723], [8.807, 7.499, 6.607], [10.143, 7.243, 7.47], [4.354, 6.725, 5.534], [10.345, 7.797, 10.014], [9.312, 3.408, 10.211], [6.811, 3.782, 10.241], [9.003, 0.622, 8.191], [7.481, 0.161, 7.761], [2.062, 8.45, 11.025], [3.952, 5.009, 23.304], [5.102, 3.258, 23.728], [10.449, 5.006, 19.436], [8.236, 1.648, 19.669], [2.485, 8.675, 19.448], [9.19, 8.694, 19.737], [10.352, 3.267, 23.732], [4.193, 9.804, 19.866], [5.042, 5.062, 18.97], [1.318, 3.457, 20.075], [2.66, 3.265, 23.679], [4.288, 0.142, 14.63], [5.423, 5.009, 21.915], [9.477, 0.153, 19.702], [7.176, 5.024, 17.486], [5.422, 8.511, 21.912], [10.349, 10.266, 23.727], [7.589, 10.031, 16.558], [7.907, 10.265, 23.678], [7.949, 8.514, 21.721], [5.423, 1.512, 21.91], [9.015, 3.537, 19.314], [2.657, 10.262, 23.675], [0.404, 8.526, 18.674], [5.717, 9.658, 17.389], [2.701, 1.517, 21.72], [2.572, 10.421, 17.985], [2.7, 8.516, 21.715], [9.486, 0.298, 16.618], [5.099, 10.261, 23.725], [5.097, 6.759, 23.727], [9.094, 6.419, 19.532], [7.105, 5.064, 19.443], [1.288, 10.267, 22.202], [2.026, 1.566, 19.401], [7.95, 5.013, 21.723], [10.348, 6.764, 23.728], [8.333, 8.494, 15.441], [7.906, 6.768, 23.678], [7.386, 0.814, 15.049], [6.541, 3.261, 22.203], [0.897, 10.434, 16.809], [1.291, 3.268, 22.204], [3.638, 2.707, 19.282], [6.468, 6.926, 20.083], [7.952, 1.517, 21.722], [1.49, 10.324, 20.221], [7.909, 3.265, 23.68], [3.247, 4.712, 19.596], [3.95, 8.51, 23.301], [9.2, 8.514, 23.306], [1.533, 3.714, 16.551], [6.537, 6.761, 22.203], [9.203, 5.014, 23.307], [2.656, 6.766, 23.671], [3.955, 1.511, 23.303], [1.621, 6.409, 19.982], [3.085, 1.594, 14.436], [6.538, 10.262, 22.202], [0.172, 8.516, 21.916], [6.61, 3.135, 20.106], [6.757, 10.318, 20.09], [1.22, 8.657, 16.095], [2.692, 4.868, 17.687], [9.204, 1.516, 23.307], [5.687, 8.674, 19.168], [0.173, 1.52, 21.916], [2.701, 5.011, 21.718], [1.286, 6.765, 22.2], [8.013, 8.613, 18.207], [9.911, 3.081, 14.982], [0.172, 5.015, 21.914], [3.77, 9.027, 16.278], [6.121, 8.052, 13.463], [9.923, 7.273, 16.672], [1.322, 4.708, 14.814], [3.939, 7.739, 18.4], [5.258, 1.218, 19.022], [7.325, 1.439, 17.902], [8.111, 3.144, 16.45], [1.052, 2.062, 17.697], [6.174, 10.467, 13.288], [9.553, 0.864, 14.24], [1.371, 0.89, 15.094], [4.385, 7.153, 15.278], [3.355, 3.066, 15.769], [5.022, 5.418, 13.63], [8.354, 7.251, 13.318], [4.84, 5.146, 16.48], [0.062, 4.917, 17.469]]}, "structure_after_r2SCAN": {"cell_angstrom": [10.5, 10.5, 29.0], "elements": "O O O O O Si Si Si Si O Si Si O O O O O O O O Si Si O O Si Si O O O O Si O O Si Si O O Si O O Si Si Si Si O Si O O O O O O Si Si O O O Si O O O O O Si O O O O O Si O O Hf O Hf Hf Hf Hf O O O O O O O O O O O Hf O O O O O O O O O O O O O O Hf Hf Hf O O O O O Hf Hf Hf O O O O O Hf Hf Hf Hf Hf Hf O Hf O Hf Hf O O O O O Hf Hf O O Hf O O O Ca O Pr O O Ca O Pr O Ca Ca O O O O Pr Pr O", "tags": "011010011110010011100101011000111100001111111011100001110000000000111001221111211121211221222121121212211212212121211212122122221122111121222112111111111111111111", "positions_angstrom": [[1.5, 6.109, 8.602], [10.235, 1.864, 11.955], [0.361, 10.06, 11.179], [9.453, 1.032, 5.276], [10.507, 7.931, 12.679], [4.208, 8.184, 6.281], [9.647, 2.476, 6.07], [10.484, 4.413, 14.226], [0.532, 8.462, 11.294], [4.3, 9.479, 10.919], [8.286, 4.263, 9.421], [3.072, 6.487, 8.469], [7.533, 4.379, 7.972], [10.331, 4.418, 12.598], [8.498, 3.562, 5.657], [2.8, 2.696, 7.595], [2.33, 1.471, 9.927], [1.569, 3.636, 10.934], [3.849, 7.489, 12.557], [9.347, 2.106, 7.634], [7.524, 4.675, 6.385], [10.522, 3.375, 11.384], [7.769, 8.031, 7.714], [4.288, 3.171, 10.488], [6.704, 9.218, 7.744], [10.444, 6.631, 8.916], [6.378, 3.875, 14.95], [3.265, 4.152, 5.51], [8.193, 6.123, 6.001], [9.105, 8.671, 5.474], [2.823, 2.61, 10.995], [5.952, 2.931, 12.558], [9.013, 0.683, 9.779], [5.806, 2.747, 10.942], [9.963, 10.041, 5.787], [0.976, 9.902, 5.268], [5.645, 8.907, 6.559], [2.952, 1.328, 8.459], [5.929, 1.078, 10.794], [3.037, 2.017, 12.461], [6.369, 4.317, 13.379], [3.589, 7.982, 11.052], [9.571, 0.495, 11.273], [5.044, 7.002, 13.537], [9.204, 5.636, 9.322], [2.338, 2.895, 6.038], [8.524, 10.473, 12.353], [3.835, 6.838, 9.902], [7.703, 4.974, 12.852], [3.351, 7.867, 7.634], [0.69, 3.065, 5.906], [9.98, 10.101, 7.409], [4.397, 5.188, 6.148], [5.16, 10.406, 9.905], [6.047, 9.249, 9.218], [9.702, 5.688, 14.841], [5.934, 4.643, 5.945], [2.359, 10.478, 5.883], [3.961, 5.355, 7.717], [3.424, 9.337, 5.461], [2.252, 0.192, 7.515], [2.692, 1.472, 5.288], [4.458, 0.77, 8.723], [8.807, 7.499, 6.607], [10.143, 7.243, 7.47], [4.354, 6.725, 5.534], [10.268, 7.753, 10.044], [9.48, 3.416, 10.146], [6.957, 3.645, 10.224], [9.003, 0.622, 8.191], [7.481, 0.161, 7.761], [2.051, 8.257, 10.913], [4.298, 4.825, 23.218], [5.448, 3.074, 23.642], [10.797, 4.912, 19.346], [8.623, 1.556, 19.572], [2.77, 8.472, 19.358], [9.497, 8.544, 19.663], [10.698, 3.084, 23.646], [4.494, 9.6, 19.788], [5.366, 4.889, 18.972], [1.646, 3.292, 19.99], [3.006, 3.082, 23.593], [4.564, 0.151, 14.578], [5.769, 4.825, 21.828], [9.805, 0.008, 19.621], [7.415, 4.845, 17.396], [5.768, 8.327, 21.826], [10.695, 10.083, 23.641], [7.891, 9.88, 16.512], [8.253, 10.081, 23.592], [8.295, 8.331, 21.634], [5.77, 1.328, 21.823], [9.364, 3.438, 19.237], [3.004, 10.078, 23.589], [0.723, 8.308, 18.634], [6.036, 9.502, 17.336], [3.048, 1.334, 21.634], [2.889, 10.316, 17.9], [3.046, 8.332, 21.629], [9.846, 0.012, 16.463], [5.446, 10.077, 23.639], [5.443, 6.575, 23.641], [9.398, 6.264, 19.483], [7.462, 4.894, 19.346], [1.634, 10.083, 22.116], [2.35, 1.377, 19.321], [8.297, 4.829, 21.637], [10.694, 6.58, 23.642], [8.49, 8.354, 15.329], [8.252, 6.584, 23.592], [7.646, 0.749, 15.037], [6.887, 3.078, 22.116], [1.273, 10.422, 16.643], [1.637, 3.084, 22.118], [3.972, 2.505, 19.217], [6.81, 6.761, 19.986], [8.298, 1.333, 21.635], [1.821, 10.132, 20.134], [8.256, 3.081, 23.593], [3.579, 4.495, 19.561], [4.296, 8.326, 23.215], [9.547, 8.33, 23.22], [1.831, 3.618, 16.525], [6.883, 6.577, 22.117], [9.55, 4.83, 23.221], [3.002, 6.582, 23.585], [4.302, 1.327, 23.217], [1.964, 6.271, 19.933], [3.422, 1.654, 14.352], [6.885, 10.079, 22.116], [0.518, 8.332, 21.83], [6.965, 2.938, 20.013], [7.095, 10.078, 20.003], [1.621, 8.618, 16.0], [3.005, 4.748, 17.683], [9.55, 1.332, 23.221], [5.971, 8.487, 19.099], [0.52, 1.336, 21.83], [3.047, 4.827, 21.632], [1.632, 6.581, 22.113], [8.421, 8.444, 18.059], [9.932, 2.992, 14.85], [0.518, 4.831, 21.828], [4.091, 8.929, 16.172], [6.308, 7.964, 13.204], [10.267, 7.27, 16.576], [1.529, 4.422, 14.725], [4.248, 7.557, 18.264], [5.616, 1.037, 19.014], [7.695, 1.272, 17.829], [8.09, 2.931, 16.187], [1.345, 1.952, 17.627], [6.43, 10.377, 13.24], [9.834, 0.76, 14.154], [1.687, 0.977, 14.991], [4.724, 7.034, 15.136], [3.672, 3.052, 15.766], [5.16, 5.398, 13.206], [8.515, 7.095, 13.324], [5.084, 5.153, 16.546], [0.443, 4.936, 17.387]]}, "notes_on_the_results": {"known_limit": "Where our DFT code holds a lanthanide's 4f shell in the core, it uses pslibrary's PAW files with an added f projector. That projector was set by agreement with VASP, so a repeat in VASP isn't wholly independent. "}, "run_times": ["melt and quench of 2 cells with the learned potential PET-MAD, 64 runs (162 atoms): 2,072 to 5,404 s each on 4 vCPUs (AMD EPYC, Intel Xeon).", "r²SCAN relaxation in our DFT code, 126 runs (162 atoms): 146 to 1,388 s each on 16 vCPUs (AMD EPYC, Intel Xeon).", "HSE06 single point in our DFT code, 4 runs (162 atoms): 453 to 1,267 s each on 16 vCPUs (AMD EPYC, Intel Xeon)."]}